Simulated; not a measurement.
{"formula": "Ti6N", "space_group": "P-31m", "property": "electric field gradients and quadrupole couplings", "method": {"name": "r²SCAN", "program": "dft", "known_error": "In our tests on 74 crystals, 83 quadrupole couplings of various elements lay typically 10% from the measured ones, and within 25% four times in five, though small ones can be far off."}, "notes": ["The gradients are for atoms at rest. Vzz is the tensor's principal value of largest size. A coupling is the size of eQVzz/h, for the isotope's tabulated quadrupole moment Q (Stone, IAEA, INDC(NDS)-0833, 2021)."], "caution": "Some of these results are doubtful; see the notes after them.", "values": {"sites": {"Ti": {"Vzz_1e21_V_per_m2": -4.48, "asymmetry": 0.27, "isotope": "49Ti", "quadrupole_coupling_size_MHz": 26.8, "highest_NQR_line_MHz": 5.69}, "N": {"Vzz_1e21_V_per_m2": -0.36, "asymmetry": 0.0, "Vzz_axis": "along c", "isotope": "14N", "quadrupole_coupling_size_MHz": 0.176, "highest_NQR_line_MHz": 0.132}}}, "structure": {"cell": {"a": 5.114, "c": 4.752}, "sites": [["Ti", "6k", 0.3269, 0, 0.2587], ["N", "1a", 0, 0, 0]], "relaxed_in": "r²SCAN", "starting_structure": "a calculated one, made by putting other elements into a structure from the Materials Project or the Crystallography Open Database and relaxing it with the learned potential PET-OMat"}, "ground_state": {"method": "r²SCAN", "program": "dft", "energy_above_hull_meV_per_atom": 22, "magnetic_order": "none"}, "notes_on_the_results": {"notes": ["By Löwdin's projections, N's p orbital along the axis of Vzz holds 1.44 electrons, and the two across it 1.43 each on average. These counts move charge from anions to cations, so they compare only between sites with like neighbours, and to about 0.03 electron. In our tests an imbalance of under 0.2 electron followed the gradient poorly.", "At Ti, a coarser mesh of k-points may change the gradient by up to a quarter, or by 0.04 × 10²¹ V/m² where it is small."]}, "run_times": {"this_property": ["r²SCAN single point with electric field gradients, 2 runs (7 atoms): 5 s (2,366 k-points) and 12 s (4,050 k-points) on 16 vCPUs (AMD EPYC).", "r²SCAN single point (7 atoms, 1,100 k-points): 20 s on 4 vCPUs (AMD EPYC).", "Together these used 5.9 vCPU-minutes."]}}